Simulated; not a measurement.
{"material": "RhBi₂ on ZnO(0001)", "family": "contacts to zinc oxide and gallium oxide", "design": {"semiconductor": "ZnO", "face": "(0001)", "contact": "RhBi2"}, "name": "RhBi₂ on ZnO(0001)", "semiconductor": "ZnO", "semiconductor_face": "(0001)", "contact": "RhBi2", "contact_structure": "relaxed from COD 1540264", "contact_space_group": "P2_1/c", "spin": "none, so any magnetic order is left out", "terminating_element": null, "segregated_element": null, "method": "Periodic cells of alternating semiconductor and contact, each with two interfaces and its own orientation of the contact, which takes the strain. The learned potential PET-MAD chose each cell's endings and arrangement. Our DFT code then relaxed all but the semiconductor's middle in r²SCAN (PAW, 480 eV). A barrier joins r²SCAN's Fermi level to the bulk's HSE06 band edges through the electrostatic potential in that middle, with spin–orbit coupling in the valence edge. It is the named face's, and the interface energy is the mean of that face's and the opposite one's. The interface energy is against the bulk semiconductor and the strained contact, whose strain energy is the learned potential's, at the chemical potentials given, which are in the middle of any range that is left free, and against the pure element for any added atoms. That with no reservoir has each cell at the potentials that favour it least, of those that the two crystals allow. A relaxation has settled once its forces are under 0.12 eV/Å and the next step promises under 0.03 eV, or once they are under 0.35 eV/Å and two steps have gained under 0.03 eV.", "check_against_measurements": {"summary": "This method failed its comparison with measurements on such contacts. Against published electron barriers of 28 contacts on ZnO and β-Ga₂O₃, it was 0.57 eV off (root mean square), and 0.28 eV too low on average. The difference between two contacts was 0.75 eV off, which is worse than the 0.25 eV of predicting none, as it makes barriers vary with the metal far more than measured ones do. Compounds and interface energies are unchecked. That comparison came before the search was made to favour stoichiometric faces, and a rerun of most of its cases was still worse than predicting none. The calculated gaps of ZnO and β-Ga₂O₃ are only 2.50 and 4.19 eV, against a measured 3.35 (as quoted in Allen's thesis, University of Canterbury, 2008) and 4.88 (as quoted by Mock et al., Physical Review B 96, 245205, 2017), so hole barriers are probably too low. So these values are this method's, and aren't known to be a real contact's.", "properties": {}}, "notes": ["with one cell, the barrier is that of the arrangement found, and another search could give a different one", "on this polar face the barrier is rough, as the potential's slope in the semiconductor's middle is followed in a straight line to the face", "every interface is clean and at 0 K; the search lets the outer 3 to 4 Å of each crystal mix, which for a reactive metal can take up most or all of the contact, as that may be only 11 Å thick", "the search is short and can miss the lowest arrangement, and the barriers have no image lowering or band bending", "the k-mesh is shifted to leave out the zone's centre, so states at a band's very edge aren't sampled; a negative barrier means that the Fermi level lies in the band, and its size is rough", "VASP supplied the band edges' small steps from the k-mesh to the true extrema, and the spin–orbit shift", "in choosing the cells, any more or less O than a stoichiometric face has was priced at whichever end of the semiconductor's range of chemical potentials favours it least", "the search could add or remove outer atoms, so the element that meets the contact needn't be the one that usually ends this face"], "caution": "Some of these results are doubtful; see the notes after them.", "electron_barrier_eV": -0.66, "hole_barrier_eV": 3.16, "hse06_band_gap_eV": 2.5, "interface_energy_J_per_m2": 1.24, "interface_energy_with_no_reservoir_J_per_m2": 1.35, "values_are": "means over the cells", "cells_without_a_result": 0, "barrier_standard_error_eV": 0.27, "barrier_standard_error_is": "from the 0.27 eV by which such a contact's cells usually scatter", "chemical_potentials_against_the_elements_eV": {"Zn": -1.64, "O": -1.64, "Rh": -0.33, "Bi": -0.16}, "cells": [{"contact_face": "(101)", "contact_strains_percent": [-5.5, -5.8], "area_angstrom2": 72.7, "formula": "Bi32O72Rh13Zn72", "electron_barrier_eV": -0.66, "hole_barrier_eV": 3.16, "interface_energy_J_per_m2": 1.24, "rough_electron_barrier_at_the_opposite_face_eV": 0.67, "k_mesh": [4, 2, 1], "largest_force_eV_per_angstrom": 0.076, "relaxation_settled": true, "thickest_mixed_layer_angstrom": 0.0, "contact_atoms": 45, "contact_atoms_over_3.6_angstrom_from_the_semiconductors": 36, "structure_from_the_learned_potential": {"lattice_angstrom": [[6.478, 0.0, 0.0], [0.0, 11.219, 0.0], [1.97, -3.475, 40.06]], "species": ["Bi", "Bi", "Bi", "Bi", "Rh", "Rh", "Bi", "Bi", "Bi", "Bi", "Rh", "O", "O", "O", "O", "O", "O", "O", "O", "Zn", "Zn", "Zn", "Zn", "Zn", "Zn", "Zn", "Zn", "O", "O", "O", "O", "O", "O", "O", "O", "Zn", "Zn", "Zn", "Zn", "Zn", "Zn", "Zn", "Zn", "O", "O", "O", "O", "O", "O", "O", "O", "Zn", "Zn", "Zn", "Zn", "Zn", "Zn", "Zn", "Zn", "O", "O", "O", "O", "O", "O", "O", "O", "Zn", "Zn", "Zn", "Zn", "Zn", "Zn", "Zn", "Zn", "O", "O", "O", "O", "O", "O", "O", "O", "Zn", "Zn", "Zn", "Zn", "Zn", "Zn", "Zn", "Zn", "O", "O", "O", "O", "O", "O", "O", "O", "Zn", "Zn", "Zn", "Zn", "Zn", "Zn", "Zn", "Zn", "O", "O", "O", "O", "O", "O", "O", "O", "Zn", "Zn", "Zn", "Zn", "Zn", "Zn", "Zn", "Zn", "Zn", "O", "O", "O", "O", "O", "O", "O", "O", "Zn", "Zn", "Zn", "Zn", "Zn", "Zn", "Zn", "O", "O", "Zn", "O", "O", "Zn", "O", "O", "Zn", "O", "Zn", "Zn", "O", "Zn", "Zn", "Zn", "Bi", "Bi", "Bi", "Bi", "Bi", "Bi", "Bi", "Bi", "Rh", "Rh", "Bi", "Bi", "Rh", "Rh", "Bi", "Bi", "Bi", "Bi", "Rh", "Rh", "Bi", "Bi", "Bi", "Bi", "Rh", "Rh", "Bi", "Bi", "Bi", "Bi", "Rh", "Rh", "Bi", "Bi"], "cartesian_positions_angstrom": [[1.512, 2.626, -14.763], [3.32, 5.768, -14.742], [3.269, 0.094, -14.683], [1.574, 8.299, -14.679], [5.72, 6.939, -14.63], [5.594, 1.471, -14.615], [0.319, 5.152, -12.972], [4.374, 3.174, -12.943], [4.741, 8.616, -12.863], [0.104, 11.016, -12.84], [2.422, 9.81, -12.622], [1.696, 8.52, -10.801], [3.164, 11.13, -10.806], [0.06, 5.613, -10.778], [4.784, 2.818, -10.753], [4.934, 8.398, -10.655], [1.59, 2.804, -10.733], [3.27, 5.631, -10.732], [6.374, 0.05, -10.628], [3.128, 1.79, -10.198], [0.154, 7.499, -10.166], [3.21, 7.445, -10.149], [1.749, 4.622, -10.141], [6.468, 1.978, -10.124], [4.846, 4.75, -10.11], [4.738, 10.307, -10.038], [1.563, 10.312, -9.996], [0.04, 7.475, -8.184], [3.231, 1.846, -8.186], [3.25, 7.494, -8.149], [4.884, 4.68, -8.143], [6.452, 1.882, -8.14], [1.64, 4.676, -8.141], [4.836, 10.28, -8.092], [1.589, 10.297, -8.06], [1.618, 2.802, -7.542], [3.252, 5.618, -7.527], [4.888, 8.385, -7.529], [4.823, 2.807, -7.53], [0.03, 5.606, -7.523], [1.639, 8.404, -7.489], [6.439, 0.032, -7.482], [3.222, 11.237, -7.47], [-0.011, 0.009, -5.512], [3.234, 11.223, -5.507], [1.617, 2.805, -5.552], [6.484, 5.611, -5.541], [4.848, 2.81, -5.546], [3.245, 5.612, -5.542], [1.624, 8.413, -5.52], [4.869, 8.409, -5.546], [4.853, 10.274, -4.904], [1.608, 10.285, -4.903], [6.472, 1.885, -4.909], [4.863, 4.677, -4.913], [3.232, 1.88, -4.903], [1.626, 4.673, -4.914], [6.481, 7.474, -4.903], [3.249, 7.476, -4.907], [4.858, 10.284, -2.929], [1.619, 10.284, -2.929], [6.478, 1.87, -2.929], [4.858, 4.675, -2.929], [3.239, 1.87, -2.929], [1.619, 4.675, -2.929], [6.478, 7.48, -2.929], [3.239, 7.48, -2.929], [0.0, 0.0, -2.296], [3.239, 11.219, -2.296], [1.619, 2.805, -2.296], [6.478, 5.61, -2.296], [4.858, 2.805, -2.296], [3.239, 5.61, -2.296], [1.619, 8.415, -2.296], [4.858, 8.415, -2.296], [0.0, 0.0, -0.316], [3.239, 11.219, -0.316], [1.619, 2.805, -0.316], [6.478, 5.61, -0.316], [4.858, 2.805, -0.316], [3.239, 5.61, -0.316], [1.619, 8.415, -0.316], [4.858, 8.415, -0.316], [4.858, 10.284, 0.316], [1.619, 10.284, 0.316], [6.478, 1.87, 0.316], [4.858, 4.675, 0.316], [3.239, 1.87, 0.316], [1.619, 4.675, 0.316], [6.478, 7.48, 0.316], [3.239, 7.48, 0.316], [4.858, 10.284, 2.296], [1.619, 10.284, 2.296], [6.478, 1.87, 2.296], [4.858, 4.675, 2.296], [3.239, 1.87, 2.296], [1.619, 4.675, 2.296], [6.478, 7.48, 2.296], [3.239, 7.48, 2.296], [0.0, 0.0, 2.929], [3.239, 11.219, 2.929], [1.619, 2.805, 2.929], [6.478, 5.61, 2.929], [4.858, 2.805, 2.929], [3.239, 5.61, 2.929], [1.619, 8.415, 2.929], [4.858, 8.415, 2.929], [0.004, 0.001, 4.914], [3.237, 11.219, 4.929], [1.616, 2.805, 4.924], [6.482, 5.608, 4.914], [4.861, 2.801, 4.931], [3.237, 5.607, 4.929], [1.616, 8.415, 4.924], [4.861, 8.411, 4.931], [4.866, 10.288, 5.505], [1.612, 10.282, 5.518], [6.482, 1.858, 5.523], [4.866, 4.678, 5.505], [3.233, 1.871, 5.516], [1.613, 4.672, 5.518], [6.482, 7.468, 5.522], [3.233, 7.48, 5.514], [3.24, 5.59, 8.05], [0.011, 7.448, 7.529], [6.488, 1.838, 7.529], [4.884, 10.298, 7.506], [3.224, 1.879, 7.528], [1.603, 10.282, 7.523], [4.883, 4.69, 7.506], [3.224, 7.489, 7.526], [1.603, 4.671, 7.523], [4.874, 2.811, 8.037], [1.596, 8.424, 8.112], [3.242, 11.2, 8.05], [0.007, 5.598, 8.186], [1.596, 2.814, 8.113], [4.875, 8.421, 8.036], [6.484, -0.012, 8.185], [4.868, 2.811, 10.034], [4.869, 8.421, 10.034], [4.836, 4.644, 10.773], [1.592, 8.425, 10.151], [3.249, 0.005, 10.051], [3.242, 7.489, 10.442], [0.016, 5.577, 10.227], [1.591, 2.815, 10.151], [1.662, 4.679, 10.86], [6.493, -0.034, 10.227], [1.661, 10.288, 10.857], [3.242, 1.879, 10.443], [3.249, 5.616, 10.05], [4.835, 10.254, 10.776], [-0.019, 7.472, 10.786], [6.458, 1.862, 10.787], [3.218, 4.584, 13.247], [3.221, 10.194, 13.249], [5.73, 8.013, 13.362], [5.727, 2.402, 13.362], [2.112, 7.76, 14.948], [0.179, 4.966, 14.976], [2.111, 2.148, 14.948], [0.179, 10.578, 14.977], [4.369, 6.331, 15.022], [4.369, 0.722, 15.025], [5.25, 2.256, 17.12], [5.252, 7.868, 17.115], [1.14, 3.542, 17.08], [1.141, 9.154, 17.081], [3.508, 4.809, 17.116], [3.51, 10.421, 17.121], [0.274, 5.084, 19.156], [0.274, 10.69, 19.162], [4.38, 6.34, 19.188], [4.381, 0.729, 19.198], [2.013, 7.6, 19.151], [2.013, 1.989, 19.152], [5.265, 7.883, 21.232], [5.253, 2.289, 21.24], [1.148, 9.138, 21.223], [1.142, 3.54, 21.217], [3.515, 10.387, 21.24], [3.502, 4.794, 21.23], [0.283, 10.69, 23.279], [0.275, 5.047, 23.318], [4.387, 0.73, 23.308], [4.384, 6.336, 23.285], [2.012, 1.986, 23.268], [2.018, 7.627, 23.321]]}, "structure_relaxed_in_r2scan": {"lattice_angstrom": [[6.478, 0.0, 0.0], [0.0, 11.219, 0.0], [1.966, -3.474, 39.98]], "species": ["Bi", "Bi", "Bi", "Bi", "Rh", "Rh", "Bi", "Bi", "Bi", "Bi", "Rh", "O", "O", "O", "O", "O", "O", "O", "O", "Zn", "Zn", "Zn", "Zn", "Zn", "Zn", "Zn", "Zn", "O", "O", "O", "O", "O", "O", "O", "O", "Zn", "Zn", "Zn", "Zn", "Zn", "Zn", "Zn", "Zn", "O", "O", "O", "O", "O", "O", "O", "O", "Zn", "Zn", "Zn", "Zn", "Zn", "Zn", "Zn", "Zn", "O", "O", "O", "O", "O", "O", "O", "O", "Zn", "Zn", "Zn", "Zn", "Zn", "Zn", "Zn", "Zn", "O", "O", "O", "O", "O", "O", "O", "O", "Zn", "Zn", "Zn", "Zn", "Zn", "Zn", "Zn", "Zn", "O", "O", "O", "O", "O", "O", "O", "O", "Zn", "Zn", "Zn", "Zn", "Zn", "Zn", "Zn", "Zn", "O", "O", "O", "O", "O", "O", "O", "O", "Zn", "Zn", "Zn", "Zn", "Zn", "Zn", "Zn", "Zn", "Zn", "O", "O", "O", "O", "O", "O", "O", "O", "Zn", "Zn", "Zn", "Zn", "Zn", "Zn", "Zn", "O", "O", "Zn", "O", "O", "Zn", "O", "O", "Zn", "O", "Zn", "Zn", "O", "Zn", "Zn", "Zn", "Bi", "Bi", "Bi", "Bi", "Bi", "Bi", "Bi", "Bi", "Rh", "Rh", "Bi", "Bi", "Rh", "Rh", "Bi", "Bi", "Bi", "Bi", "Rh", "Rh", "Bi", "Bi", "Bi", "Bi", "Rh", "Rh", "Bi", "Bi", "Bi", "Bi", "Rh", "Rh", "Bi", "Bi"], "cartesian_positions_angstrom": [[1.515, 2.61, -14.734], [3.333, 5.797, -14.727], [3.269, 0.096, -14.684], [1.587, 8.311, -14.677], [5.738, 6.961, -14.657], [5.592, 1.45, -14.642], [0.34, 5.181, -12.967], [4.452, 3.209, -12.963], [4.764, 8.628, -12.872], [0.12, 11.036, -12.834], [2.431, 9.808, -12.612], [1.693, 8.527, -10.789], [3.166, 11.111, -10.787], [0.067, 5.611, -10.774], [4.77, 2.814, -10.772], [4.935, 8.394, -10.668], [1.579, 2.795, -10.708], [3.273, 5.63, -10.694], [6.374, 0.043, -10.627], [3.124, 1.778, -10.209], [0.154, 7.497, -10.168], [3.208, 7.454, -10.15], [1.75, 4.616, -10.127], [6.448, 1.975, -10.12], [4.855, 4.744, -10.106], [4.743, 10.294, -10.028], [1.555, 10.314, -9.982], [0.039, 7.474, -8.18], [3.231, 1.842, -8.186], [3.251, 7.498, -8.142], [4.887, 4.677, -8.134], [6.444, 1.879, -8.132], [1.64, 4.673, -8.125], [4.836, 10.275, -8.082], [1.584, 10.298, -8.043], [1.617, 2.795, -7.55], [3.255, 5.621, -7.536], [4.89, 8.382, -7.524], [4.818, 2.806, -7.527], [0.031, 5.607, -7.52], [1.638, 8.403, -7.49], [6.436, 0.033, -7.476], [3.223, 11.236, -7.472], [-0.012, 0.009, -5.503], [3.234, 11.223, -5.503], [1.617, 2.803, -5.552], [6.485, 5.611, -5.534], [4.846, 2.809, -5.54], [3.246, 5.613, -5.542], [1.625, 8.412, -5.515], [4.87, 8.408, -5.538], [4.852, 10.274, -4.908], [1.608, 10.286, -4.909], [6.472, 1.888, -4.914], [4.862, 4.679, -4.918], [3.231, 1.88, -4.908], [1.63, 4.672, -4.923], [6.483, 7.474, -4.906], [3.249, 7.476, -4.913], [4.858, 10.284, -2.929], [1.619, 10.284, -2.929], [6.478, 1.87, -2.929], [4.858, 4.675, -2.929], [3.239, 1.87, -2.929], [1.619, 4.675, -2.929], [6.478, 7.48, -2.929], [3.239, 7.48, -2.929], [0.0, 0.0, -2.296], [3.239, 11.219, -2.296], [1.619, 2.805, -2.296], [6.478, 5.61, -2.296], [4.858, 2.805, -2.296], [3.239, 5.61, -2.296], [1.619, 8.415, -2.296], [4.858, 8.415, -2.296], [0.0, 0.0, -0.316], [3.239, 11.219, -0.316], [1.619, 2.805, -0.316], [6.478, 5.61, -0.316], [4.858, 2.805, -0.316], [3.239, 5.61, -0.316], [1.619, 8.415, -0.316], [4.858, 8.415, -0.316], [4.858, 10.284, 0.316], [1.619, 10.284, 0.316], [6.478, 1.87, 0.316], [4.858, 4.675, 0.316], [3.239, 1.87, 0.316], [1.619, 4.675, 0.316], [6.478, 7.48, 0.316], [3.239, 7.48, 0.316], [4.858, 10.284, 2.296], [1.619, 10.284, 2.296], [6.478, 1.87, 2.296], [4.858, 4.675, 2.296], [3.239, 1.87, 2.296], [1.619, 4.675, 2.296], [6.478, 7.48, 2.296], [3.239, 7.48, 2.296], [0.0, 0.0, 2.929], [3.239, 11.219, 2.929], [1.619, 2.805, 2.929], [6.478, 5.61, 2.929], [4.858, 2.805, 2.929], [3.239, 5.61, 2.929], [1.619, 8.415, 2.929], [4.858, 8.415, 2.929], [0.003, -0.001, 4.904], [3.234, 11.218, 4.921], [1.614, 2.805, 4.916], [6.48, 5.609, 4.903], [4.859, 2.8, 4.922], [3.234, 5.609, 4.92], [1.614, 8.416, 4.916], [4.859, 8.41, 4.922], [4.866, 10.29, 5.51], [1.61, 10.284, 5.529], [6.481, 1.858, 5.528], [4.866, 4.68, 5.509], [3.231, 1.872, 5.525], [1.61, 4.674, 5.528], [6.481, 7.468, 5.527], [3.231, 7.482, 5.524], [3.238, 5.585, 8.074], [0.006, 7.443, 7.518], [6.483, 1.833, 7.519], [4.88, 10.298, 7.497], [3.218, 1.877, 7.524], [1.595, 10.282, 7.52], [4.88, 4.688, 7.495], [3.219, 7.486, 7.522], [1.595, 4.671, 7.518], [4.874, 2.812, 8.056], [1.588, 8.422, 8.132], [3.238, 11.194, 8.076], [-0.002, 5.597, 8.213], [1.586, 2.813, 8.132], [4.874, 8.421, 8.056], [6.475, -0.012, 8.216], [4.866, 2.807, 10.038], [4.867, 8.415, 10.037], [4.824, 4.631, 10.817], [1.589, 8.417, 10.148], [3.249, -0.002, 10.065], [3.242, 7.484, 10.442], [-0.003, 5.568, 10.23], [1.586, 2.806, 10.149], [1.648, 4.675, 10.877], [6.475, -0.04, 10.236], [1.651, 10.283, 10.876], [3.24, 1.877, 10.439], [3.247, 5.606, 10.06], [4.826, 10.236, 10.818], [-0.024, 7.467, 10.828], [6.451, 1.859, 10.828], [3.166, 4.618, 13.277], [3.182, 10.231, 13.282], [5.73, 8.076, 13.392], [5.703, 2.47, 13.392], [2.129, 7.759, 14.981], [0.172, 4.983, 15.094], [2.115, 2.127, 14.994], [0.178, 10.618, 15.111], [4.386, 6.337, 15.026], [4.384, 0.732, 15.037], [5.274, 2.252, 17.149], [5.286, 7.86, 17.136], [1.167, 3.524, 17.119], [1.178, 9.147, 17.118], [3.53, 4.805, 17.136], [3.542, 10.413, 17.149], [0.273, 5.104, 19.135], [0.269, 10.71, 19.144], [4.401, 6.333, 19.2], [4.4, 0.721, 19.224], [2.052, 7.563, 19.138], [2.054, 1.953, 19.142], [5.298, 7.91, 21.191], [5.291, 2.301, 21.242], [1.158, 9.13, 21.174], [1.161, 3.532, 21.171], [3.5, 10.373, 21.247], [3.494, 4.764, 21.195], [0.271, 10.702, 23.206], [0.265, 5.06, 23.237], [4.395, 0.728, 23.275], [4.39, 6.339, 23.18], [2.037, 1.967, 23.207], [2.034, 7.608, 23.252]]}}], "notes_on_the_results": {"notes": ["at electron barriers under 0.37 eV the Fermi level is inside r²SCAN's own conduction band, whose electrons may hold the barrier up", "the search could add or remove atoms at the chemical potentials given, as if from a reservoir, and the interface energy includes what that gained; had the two crystals been their only source, with pure elements left over, the same cells would give 1.35 J/m², or less if those elements reacted in turn"]}, "run_times": ["structure search with the learned potential PET-MAD (189 atoms): 580 s on 16 vCPUs (Intel Xeon).", "r²SCAN relaxation in our DFT code (189 atoms): 260 s on 16 vCPUs (Intel Xeon).", "r²SCAN single point in our DFT code (189 atoms): 1,124 s on 16 vCPUs (Intel Xeon)."]}